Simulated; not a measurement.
{"formula": "CdGaAsS", "space_group": "R3m", "property": "point defect", "of": {"defect": "Ga on Cd's site"}, "method": {"name": "HSE06 supercell at one k-point, with the atoms held where r²SCAN left them after a search in PBEsol, and corrected for its size", "program": "VASP 6.6.1, with our DFT code for the band gap and the permittivities, and pydefect 0.10.1 for the correction"}, "notes": ["Charges from +1 to −1 were calculated, in a supercell of 48 atoms whose images lie 10.8 Å apart. There, at one mean-value k-point, away from Γ, VASP relaxed twelve defect structures with PBEsol, and then, with r²SCAN, the best at each charge that the defect held. A relaxation stops, often at its first step in the second functional, once it is predicted to gain under 4 meV more in the first or 8 meV in the second, and that gain is counted. One that runs out of steps may have up to 50 meV left. The size correction (after Kumagai and Oba) uses a static permittivity of 11.3 to 11.7 by axis.", "Only the nearest neighbours are listed, so longer bonds may be left out.", "A shallow level's depth isn't the hybrid's own, since the model takes its mass and permittivity from the study in r²SCAN."], "structure": {"cell": {"a": 4.05, "c": 20.212}, "sites": [["Cd", "3a", 0, 0, 0], ["Ga", "3a", 0, 0, 0.4996], ["As", "3a", 0, 0, 0.8709], ["S", "3a", 0, 0, 0.3844]], "relaxed_in": "r²SCAN", "starting_structure": "a calculated one, made by putting other elements into a structure from the Materials Project or the Crystallography Open Database and relaxing it with the learned potential PET-OMat"}, "values": {"host_band_gap_eV": 1.39, "stable_charges": [1, 0], "transition_levels": [{"charges": "+1/0", "above_valence_band_eV": 1.39, "below_conduction_band_eV": 0.0, "kind": "shallow donor"}]}, "ground_state": {"method": "r²SCAN", "program": "our DFT code", "energy_above_hull_meV_per_atom": 12, "magnetic_order": "none"}, "notes_on_the_results": {"notes": ["VASP then ran HSE06 on two of the defect's structures and on the perfect cell, with the atoms held. Those are the states that were stable in r²SCAN or might become so, and the hybrid hasn't tested any other charge. The valence-band top is the perfect cell's highest level, moved by r²SCAN's step from its k-point to the true top, and the gap of 1.4 eV is HSE06's by our DFT code.", "As the Fermi level rises through the gap, the defect's charge goes from +1 to 0. (+1/0) is shallow: no deeper state of its electron was found, and a hydrogen-like model with a calculated band mass of 0.094 free-electron masses binds it by under 0.01 eV. No negative state was found to be stable in the gap.", "Counting from the valence-band top, the study from r²SCAN's energies, in the same gap, has (+1/0) shallow, under 0.01 eV from the conduction-band bottom by a hydrogen-like model.", "At a charge of +1, it has 3 S at 2.34 Å and 1 As at 2.49 Å, where Cd had 3 S at 2.56 Å and 1 As at 2.61 Å.", "The remaining notes are on the crystal's structure and ground state.", "At its size, the gap in r²SCAN is typically 20 to 40% too narrow, by our tests, and can be under half the real one."], "on_the_method": {"known_error": "This sort of defect wasn't checked systematically, but donors' levels deeper than 0.1 eV were 0.3 eV from measured ones on average, and anion vacancies' 0.5 eV."}}, "run_times": {"this_property": ["Our DFT code, r²SCAN single point (4 atoms, 108 k-points): 4 s on 4 vCPUs (AMD EPYC 9R45).", "Our DFT code, HSE06 single point with band energies (4 atoms, 196 k-points, bands at 2 k-points): 58 s on 16 vCPUs (Intel Xeon).", "Our DFT code, r²SCAN single point with band energies (4 atoms, 196 k-points, bands at 4 k-points): 4 s on 4 vCPUs (AMD EPYC).", "Our DFT code, r²SCAN DFPT Γ-point phonons, permittivity and Born charges with their ground state (4 atoms, 256 k-points, further k-points of its own for the field's response): 25 s on 16 vCPUs (AMD EPYC).", "pydefect, finite-size charge corrections, 16 runs: 1 to 3 s each on 4 vCPUs, summing to 32 s.", "Its runs, timed or not, include those on the perfect crystal, and the semilocal search for the defect's structures."]}}